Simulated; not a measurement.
{"formula": "Hg3Se2S", "space_group": "Cc", "property": "Seebeck coefficient against doping and temperature", "of": {"carriers": "holes"}, "method": {"name": "Boltzmann equation at a constant relaxation time, on r²SCAN's bands with spin–orbit coupling and without rVV10", "program": "The DFT code and BoltzTraP2 26.3.1", "known_error": "In our tests on six undoped semimetals at 300 K, it had the wrong sign in four, and missed the measured coefficients by 9 to 177 μV/K. In later tests with the DFT code on ScAs and WSi₂, whose bands overlap by over 1 eV, it had the right signs, and missed their small coefficients by up to 7 μV/K. In our tests on 18 doped crystals with gaps under 1 eV in r²SCAN, it missed 76 measured coefficients by 24 μV/K in the median, and nine in ten by under 100."}, "notes": ["BoltzTraP2 interpolated the bands from 448 k-points that symmetry leaves distinct, and misses further points near the edges by about 1 meV.", "The undoped values hang on the gap, and the coefficient above all on the assumption that electrons and holes have the same relaxation time.", "Each mass is that of one parabolic band with as many holes and the same conductivity or Seebeck coefficient. Those are of the holes alone, and count the undoped crystal's own among them.", "The values without an axis are for grains of all orientations side by side. In so low a symmetry the axes are the conductivity's principal ones, which are found anew at each doping and temperature.", "While one sign of carrier conducts, the coefficient depends on how the relaxation time changes with energy, and not on its length. The second set of values has scattering in proportion to the density of states, which in doped crystals missed measurements by more, nearly always falling short, and sometimes had the wrong sign.", "Doping only moves the Fermi level in the static crystal's bands, which is crude at 10²¹ per cm³. Phonon drag and polarons are left out, and whether the crystal can be so doped or so heated isn't calculated."], "caution": "Some of these results are doubtful; see the notes after them.", "structure": {"cell": {"a": 7.42, "b": 12.857, "c": 7.419, "beta": 109.44}, "sites": [["Hg", "4a", 0, 0.0778, 0], ["Hg", "4a", 0.0017, 0.2431, 0.5148], ["Hg", "4a", 0.0131, 0.4165, 0.0179], ["Se", "4a", 0.3795, 0.0848, 0.1369], ["Se", "4a", 0.3805, 0.2529, 0.6354], ["S", "4a", 0.3791, 0.4192, 0.1351]], "relaxed_in": "r²SCAN+rVV10", "starting_structure": "a calculated one from the Alexandria database"}, "values": {"net_doping_per_cm3": [1e+18, 1e+19, 1e+20, 1e+21], "seebeck_coefficient_microvolt_per_K": {"300 K": [-41, 86, 142, 51], "600 K": [-38, 10, 196, 93], "900 K": [-32, -7, 171, 123]}, "seebeck_coefficient_with_scattering_by_density_of_states_microvolt_per_K": {"300 K": [-89, -126, -31, 31], "600 K": [-70, -86, -132, 46], "900 K": [-60, -68, -112, 18]}, "seebeck_coefficient_by_axis_microvolt_per_K": {"best conducting": {"300 K": [-34, 92, 138, 51], "600 K": [-34, 15, 194, 92], "900 K": [-28, -3, 172, 122]}, "second": {"300 K": [-42, 83, 143, 51], "600 K": [-39, 9, 195, 94], "900 K": [-31, -7, 171, 127]}, "third": {"300 K": [-47, 83, 146, 51], "600 K": [-42, 7, 198, 92], "900 K": [-35, -11, 169, 120]}}, "conductivity_over_relaxation_time_1e18_per_ohm_m_s": {"300 K": [0.83, 0.79, 3.7, 36], "600 K": [2.3, 2.1, 4.1, 35], "900 K": [4.1, 3.9, 5.0, 34]}, "conductivity_over_relaxation_time_by_axis_1e18_per_ohm_m_s": {"best conducting": {"300 K": [0.87, 0.86, 4.0, 37], "600 K": [2.3, 2.1, 4.3, 36], "900 K": [4.2, 4.0, 5.2, 35]}, "second": {"300 K": [0.85, 0.79, 3.7, 36], "600 K": [2.3, 2.1, 4.0, 35], "900 K": [4.1, 3.9, 5.0, 34]}, "third": {"300 K": [0.78, 0.72, 3.5, 35], "600 K": [2.2, 2.0, 3.9, 34], "900 K": [4.0, 3.8, 4.8, 33]}}, "undoped_seebeck_coefficient_microvolt_per_K": {"300 K": -54, "600 K": -43, "900 K": -34}, "undoped_seebeck_coefficient_with_scattering_by_density_of_states_microvolt_per_K": {"300 K": -83, "600 K": -68, "900 K": -59}, "undoped_seebeck_coefficient_by_axis_microvolt_per_K": {"best conducting": {"300 K": -48, "600 K": -39, "900 K": -31}, "second": {"300 K": -54, "600 K": -43, "900 K": -34}, "third": {"300 K": -59, "600 K": -46, "900 K": -37}}, "undoped_conductivity_over_relaxation_time_1e18_per_ohm_m_s": {"300 K": 0.88, "600 K": 2.3, "900 K": 4.1}, "undoped_conductivity_over_relaxation_time_by_axis_1e18_per_ohm_m_s": {"best conducting": {"300 K": 0.92, "600 K": 2.4, "900 K": 4.2}, "second": {"300 K": 0.89, "600 K": 2.3, "900 K": 4.2}, "third": {"300 K": 0.83, "600 K": 2.2, "900 K": 4.0}}, "undoped_carriers_of_each_sign_per_cm3": {"300 K": 3e+18, "600 K": 9.5e+18, "900 K": 2e+19}, "fermi_level_below_the_valence_band_top_eV": {"300 K": [-0.05, -0.02, 0.06, 0.25], "600 K": [-0.11, -0.08, 0.02, 0.24], "900 K": [-0.17, -0.15, -0.03, 0.22]}, "conductivity_mass_in_electron_masses": {"300 K": [0.73, 0.73, 0.76, 0.79], "600 K": [0.77, 0.77, 0.78, 0.8], "900 K": [0.79, 0.79, 0.8, 0.83]}, "seebeck_mass_in_electron_masses": {"300 K": [1.1, 1.1, 1.3, 1.7], "600 K": [1.4, 1.4, 1.5, 1.6], "900 K": [1.5, 1.5, 1.5, 1.6]}, "highest_power_factor_over_relaxation_time_1e10_W_per_m_K2_s": {"300 K": 10, "600 K": 32, "900 K": 52}, "doping_at_that_power_factor_per_cm3": {"300 K": 5e+20, "600 K": 7e+20, "900 K": 8e+20}, "seebeck_coefficient_at_that_power_factor_microvolt_per_K": {"300 K": 79, "600 K": 116, "900 K": 136}, "with_a_coefficient_of_at_least_100_microvolt_per_K": {"highest_power_factor_over_relaxation_time_1e10_W_per_m_K2_s": {"300 K": 9.9}, "doping_at_that_power_factor_per_cm3": {"300 K": 3e+20}, "seebeck_coefficient_at_that_power_factor_microvolt_per_K": {"300 K": 100}}, "gap_of_these_bands_eV": 0.0}, "ground_state": {"method": "r²SCAN+rVV10", "program": "dft", "energy_above_hull_meV_per_atom": 32, "magnetic_order": "none"}, "notes_on_the_results": {"notes": ["The undoped crystal's own electrons and holes change the coefficient by 10 μV/K or more up to 10¹⁹ per cm³ at 300 K, up to 10²⁰ at 600 K and up to 10²⁰ at 900 K, and the second set's often at heavier doping and lower temperature too. Those values, of which some even have their sign reversed, hang on the gap, and on giving electrons and holes the same relaxation time. r²SCAN can close a real gap. HSE06 gives these bands no gap.", "The bands have next to no gap or overlap, against a gap or overlap of under 0.05 eV without spin–orbit coupling. A narrow gap or an overlap can change much with the method, and these results with it.", "Within 0.3 eV of their top, the valence bands have maxima at a point near k = (0, 0.07, 0) (one valley), at a point near k = (0, 0.13, 0) (one valley, in one spin–orbit branch, 0.11 eV lower) and at Γ (one valley, in one spin–orbit branch, 0.12 eV lower). Here k is in the reciprocal axes of the conventional cell. Valleys with a barrier of under 15 meV between them count as one. Where the coupling parts the spins, a valley that is named for a point may lie beside it.", "If the real crystal has a gap, even HSE06 may leave it too narrow or closed, since the structure was relaxed without one, which can move the bonds that set it.", "The highest power factor is sought among the dopings of 10¹⁷ to 10²¹ per cm³ that give the coefficient the carriers' own sign, and leave the Fermi level within 0.5 eV of the gap. At 300 K its coefficient is under 100 μV/K in size, so the carriers' own conduction of heat would leave a poor thermoelectric.", "The remaining notes are on the crystal's structure and ground state.", "The ground state's bands, in r²SCAN+rVV10, touch or overlap only slightly, and that functional can close a real gap."]}, "run_times": {"this_property": ["r²SCAN single point (12 atoms, 3×3×3 k-mesh): 15 s on 4 vCPUs (AMD EPYC).", "r²SCAN single point (12 atoms, 288 k-points): 30 s on 16 vCPUs (AMD EPYC).", "r²SCAN single point with band energies, 2 runs (12 atoms, 135 k-points): 19 s (bands at 5 k-points) and 37 s (bands at 211 k-points) on 16 vCPUs (AMD EPYC).", "r²SCAN+SOC single point with band energies, 5 runs (12 atoms, 180 k-points): from 89 s (bands at 39 k-points) to 2.5 min (bands at 150 k-points) on 16 vCPUs (AMD EPYC), summing to 9.5 min.", "BoltzTraP2, band interpolation and Boltzmann transport (12 atoms, 12 bands, 448 irreducible k-points): 29 s on 4 vCPUs (AMD EPYC).", "BoltzTraP2, band interpolation and search for valleys (12 atoms, 12 bands, 448 irreducible k-points): 21 s on 4 vCPUs (AMD EPYC).", "Together these used 3.0 vCPU-hours."]}}